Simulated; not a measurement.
{"formula": "Sr3Ca4Ag4", "space_group": "Immm", "property": "electric field gradients and quadrupole couplings", "method": {"name": "r²SCAN", "program": "dft", "known_error": "In our tests on 74 crystals, 83 quadrupole couplings of various elements lay typically 10% from the measured ones, and within 25% four times in five, though small ones can be far off."}, "notes": ["The gradients are for atoms at rest. Vzz is the tensor's principal value of largest size. A coupling is the size of eQVzz/h, for the isotope's tabulated quadrupole moment Q (Stone, IAEA, INDC(NDS)-0833, 2021). A site's number counts its element's sites in the structure's order."], "caution": "Some of these results are doubtful; see the notes after them.", "structure": {"cell": {"a": 4.282, "b": 9.637, "c": 17.638}, "sites": [["Sr", "2a", 0, 0, 0], ["Sr", "4j", 0.5, 0, 0.3954], ["Ca", "8l", 0, 0.3126, 0.3292], ["Ag", "4h", 0, 0.2097, 0.5], ["Ag", "4i", 0, 0, 0.2485]], "relaxed_in": "r²SCAN", "starting_structure": "a calculated one from the Alexandria database"}, "values": {"sites": {"Sr1": {"Vzz_1e21_V_per_m2": 1.99, "asymmetry": 0.37, "isotope": "87Sr", "quadrupole_coupling_size_MHz": 14.7, "highest_NQR_line_MHz": 2.42}, "Sr2": {"Vzz_1e21_V_per_m2": -2.39, "asymmetry": 0.73, "isotope": "87Sr", "quadrupole_coupling_size_MHz": 17.6, "highest_NQR_line_MHz": 2.81}, "Ca": {"Vzz_1e21_V_per_m2": 0.53, "asymmetry": 0.57, "Vzz_axis": "towards a neighbouring Ag", "isotope": "43Ca", "quadrupole_coupling_size_MHz": 0.526, "highest_NQR_line_MHz": 0.109}, "Ag1": {"Vzz_1e21_V_per_m2": 2.13, "asymmetry": 0.48}, "Ag2": {"Vzz_1e21_V_per_m2": 3.62, "asymmetry": 0.06}}}, "ground_state": {"method": "r²SCAN", "program": "dft", "energy_above_hull_meV_per_atom": 42, "magnetic_order": "none"}, "notes_on_the_results": {"notes": ["At Sr1, Sr2, Ag1 and Ag2, a coarser mesh of k-points may change the gradient by up to a quarter, or by 0.04 × 10²¹ V/m² where it is small."]}, "run_times": {"this_property": ["r²SCAN single point with electric field gradients (11 atoms, 512 k-points): 20 s on 16 vCPUs (AMD EPYC).", "r²SCAN single point with electric field gradients (11 atoms, 225 k-points): 30 s on 4 vCPUs (AMD EPYC).", "Together these used 7.3 vCPU-minutes."]}}